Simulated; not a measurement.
{"formula": "Pd3B", "space_group": "P6_322", "property": "surface energy and work function", "of": {"face": "(0 0 0 1)", "termination": "half a plane of B, with 3 Pd at 1.21 Å beneath it as cut"}, "method": {"name": "r²SCAN on a slab", "program": "dft", "known_error": "In our r²SCAN tests, work functions were 0.2 eV too low on average and up to 0.7 (37 faces of 16 crystals), and five elements' mean surface energies within 21% of measurement; compounds' are untested."}, "notes": ["The surface stress is rough: in our test on one face of a metal, it went from 0.8 to 1.9 N/m with the mesh and the thickness.", "The cut leaves half of one plane on each side, and a face that ends in a whole plane can have very different values.", "The cut breaks 40.9 Pd–Pd (2.91 to 3.00 Å) and 13.6 Pd–B (2.09 Å) bonds per nm², for the two new faces together.", "The slab is bare and stoichiometric. A learned potential (PET-OMat) chose its cut and starting positions, from which r²SCAN relaxed it. A reconstruction may have been missed, and no other thickness was tried."], "caution": "Some of these results are doubtful; see the notes after them.", "structure": {"cell": {"a": 5.043, "c": 4.821}, "sites": [["Pd", "6g", 0.3221, 0, 0], ["B", "2c", "1/3", "2/3", 0.25]], "relaxed_in": "r²SCAN", "starting_structure": "a calculated one from the Alexandria database", "slab": {"atoms": 48, "thickness_A": 14.5, "surface_cell": {"a": 5.04, "b": 8.73, "gamma": 90.0}}}, "values": {"surface_energy_J_per_m2": 1.47, "work_function_eV": 4.76, "tensile_surface_stress_averaged_over_directions_N_per_m": 1.0, "outer_atoms_move_out_from_slab_middle_A": {"B": -2.23}}, "ground_state": {"method": "r²SCAN", "program": "dft", "energy_above_hull_meV_per_atom": 14, "magnetic_order": "none"}, "notes_on_the_results": {"notes": ["Relaxing forms new Pd–B bonds of 2.15 Å in place of severed ones.", "It moves B atoms by up to 2.2 Å, so the values are of a face that has rearranged, and may no longer end as it was cut.", "Another cut of this face gives 1.51 J/m², as the mean of its two sides.", "The remaining notes are on the crystal's structure and ground state.", "The crystal lies 14 meV per atom above another structure of this formula, a measured one (COD 1511295) in space group Pnma."]}, "run_times": {"this_property": ["The learned potential PET-OMat, first guess at the structure, which DFT may not use (8 atoms): 12 s on 4 vCPUs (AMD EPYC).", "The learned potential PET-OMat, screening and relaxations of candidate slabs, 4 runs (at most 112 atoms): from 39 s (1 face) to 4.5 min (12 faces) on 16 vCPUs, summing to 7.0 min.", "r²SCAN relaxation in a fixed cell, 6 runs (cell with vacuum): from 37 s (24 atoms, 64 k-points, 4 steps) to 99 s (64 atoms, 24 k-points, 5 steps) on 16 vCPUs, summing to 7.2 min.", "r²SCAN single point, 9 runs: from 19 s (24 atoms, 121 k-points, cell with vacuum) to 2.7 min (64 atoms, 55 k-points, cell with vacuum) on 16 vCPUs, summing to 12 min.", "r²SCAN single point, 3 runs (8 atoms): from 21 s (1,694 k-points) to 2.3 min (1,848 k-points) on 4 vCPUs (Intel Xeon), summing to 4.1 min.", "Together these used 7.3 vCPU-hours.", "These runs were for 6 cuts of its faces together."]}}